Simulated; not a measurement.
{"material": "amorphous Sb₂₀Ge₁₅Se₆₅", "nominal_atomic_percent": {"Ge": 15.0, "Sb": 20.0, "Se": 65.0}, "how_its_cells_were_made": "A learned potential (a NEP) cooled 6 melts of about 100 atoms (starting temperature 1200 K) at 0.7 K/ps, under 0.3 GPa, and another, PET-MAD, annealed them. VASP, in r²SCAN+rVV10 without spin, then relaxed each glass's atoms and volume at 0 K. The melts were cooled under a load, which was chosen to bring six trial glasses near their measured densities. So fast a quench leaves more disorder than a real glass has, and the composition may really crystallise or unmix.", "cell": "Number 5 of 6. One cell's values scatter about the glass's.", "atoms_in_the_cell": {"Ge": 15, "Sb": 20, "Se": 65}, "structure": {"method": "A learned potential's quench, last relaxed in r²SCAN+rVV10 by our DFT code.", "cubic_cell_side_angstrom": 14.527, "positions_angstrom": {"Ge": [[0.17, 10.77, 5.39], [12.01, 0.11, 0.54], [13.01, 8.31, 10.82], [3.25, 5.7, 7.72], [12.91, 13.31, 5.79], [6.75, 0.22, 3.98], [6.82, 5.93, 14.08], [7.56, 3.92, 11.82], [10.83, 0.51, 8.32], [14.42, 8.24, 2.88], [3.61, 3.26, 5.04], [6.95, 11.08, 13.56], [3.91, 0.04, 2.86], [13.61, 2.81, 9.39], [3.32, 9.07, 9.11]], "Sb": [[11.34, 5.26, 8.61], [12.77, 3.91, 2.32], [10.51, 2.78, 13.43], [4.11, 13.44, 13.84], [6.02, 6.19, 9.61], [6.64, 10.18, 9.83], [13.19, 6.81, 0.01], [7.21, 1.07, 8.68], [10.45, 7.64, 4.21], [0.43, 1.32, 13.25], [7.99, 9.1, 6.43], [11.03, 1.75, 4.96], [2.14, 4.57, 13.19], [8.62, 13.64, 1.09], [3.19, 8.7, 4.38], [3.25, 1.71, 8.83], [3.41, 12.55, 10.18], [6.76, 7.49, 2.84], [4.62, 3.86, 1.66], [10.12, 11.29, 12.43]], "Se": [[8.45, 6.58, 5.48], [10.45, 9.65, 5.87], [11.62, 7.42, 12.52], [2.84, 2.1, 13.86], [5.17, 1.0, 10.5], [8.35, 9.35, 12.75], [9.28, 0.19, 10.05], [3.24, 5.81, 0.67], [10.97, 11.18, 9.97], [11.05, 12.6, 1.22], [9.01, 8.6, 2.26], [5.96, 7.97, 0.3], [13.44, 12.06, 3.82], [2.77, 13.02, 1.51], [11.48, 4.28, 4.53], [4.55, 8.15, 10.9], [0.98, 7.64, 13.33], [5.9, 0.84, 1.8], [14.01, 11.91, 7.35], [7.21, 4.55, 1.42], [13.03, 0.5, 9.22], [1.84, 7.61, 7.92], [2.42, 1.85, 3.48], [8.73, 5.84, 12.65], [3.77, 4.74, 9.8], [10.64, 13.39, 6.56], [12.21, 7.79, 8.69], [8.26, 11.58, 8.19], [0.57, 7.16, 11.12], [8.08, 1.97, 13.05], [14.17, 3.93, 13.79], [1.71, 10.58, 9.93], [6.8, 13.24, 7.4], [7.91, 3.84, 9.54], [7.18, 11.52, 1.33], [1.88, 9.23, 2.16], [5.45, 9.69, 3.65], [4.87, 10.34, 7.87], [14.03, 8.48, 5.21], [4.88, 13.55, 4.77], [5.26, 2.32, 6.52], [5.38, 6.43, 7.05], [13.52, 1.06, 5.41], [2.52, 10.99, 5.44], [1.91, 4.21, 6.38], [0.17, 5.9, 2.47], [1.22, 2.67, 10.44], [1.96, 13.2, 12.4], [4.68, 5.04, 3.96], [4.61, 10.96, 13.11], [7.99, 12.88, 12.4], [13.48, 4.2, 7.5], [12.16, 4.09, 10.8], [10.13, 2.52, 7.3], [7.13, 2.3, 5.09], [12.77, 9.0, 1.37], [10.63, 1.91, 1.45], [8.18, 8.25, 8.94], [2.19, 13.93, 8.4], [5.41, 4.68, 12.59], [13.1, 10.71, 10.91], [14.26, 0.32, 1.12], [8.74, 13.58, 3.71], [11.7, 0.5, 12.75], [11.17, 5.44, 1.0]]}}, "density": {"method": "The volume that VASP's r²SCAN+rVV10 gave after the learned potential's quench.", "known_error": "It was about 4% under the measured density in 32 chalcogenide glasses and films.", "g_per_cm3": 4.69}, "thermal_conductivity": {"method": "Calculated by the harmonic theory of Allen and Feldman, in r²SCAN+rVV10 without spin, by our plane-wave PAW DFT code. That relaxed the cell's atoms again at its volume, to 0.003 eV/Å, and found its force constants by perturbation theory, at 300 eV and Γ. They were interpolated to 4×4×4 wavevectors. The long-ranged forces of the Born charges are left out in this cell, where the filled and empty levels at that k-point, which may be a defect's, lie within 0.5 eV, and the levels there are smeared by 0.05 eV. A mode's diffusivity sums its couplings to the others by the heat flux, and we gave that sum's delta function a Gaussian's standard deviation of 0.36 meV, which is four spacings of the lower half of the modes. The modes have Bose–Einstein statistics, and the structure is frozen at every temperature. Anharmonicity, the long free paths of sound waves, any electrons' heat and a film's interfaces are left out.", "known_error": "It usually reads low, and it failed its check on changes. For about 35 chalcogenide glasses and films at room temperature, it gave a median of about 0.75 of the measured value, and 0.6 to 1.15 for eight in ten. Most bulk selenides read about 0.7, as did Ge₂Sb₂Te₅, the best-measured film, while one laboratory's films and two Te-rich glasses mostly read high. It followed the changes among bulk Ge–Ga–Se glasses, but among like tellurides it did worse than assuming none. Other temperatures are unchecked, and many such glasses soften or crystallise below 600 K.", "at_300_k_w_per_m_k": 0.14, "along_x_y_and_z_at_300_k_w_per_m_k": [0.13, 0.146, 0.144], "by_temperature_w_per_m_k": {"100 K": 0.128, "150 K": 0.135, "200 K": 0.138, "250 K": 0.139, "300 K": 0.14, "400 K": 0.141, "500 K": 0.141, "600 K": 0.141}}, "run_times": ["r²SCAN+rVV10 relaxation, perturbation theory and Allen–Feldman sums in our DFT code (100 atoms): 964 s on 16 vCPUs (AMD EPYC)."]}